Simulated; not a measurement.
{"step": "NiHCl* + H* → NiCl* + H2*", "face": "Ni(111)", "about": "Part of a network of reactions for the thermal atomic layer deposition of Ni on itself. The slab was cut from the crystal at rev-vdW-DF2's lattice (a = 3.497 Å), and is 6.1 Å thick, with its lowest 50% of atoms held. It's a magnet in rev-vdW-DF2, with up to 0.7 μB on an atom, and the learned potentials that proposed its structures take no spin. In rev-vdW-DF2's tests of this slab with Cl, CO and an adatom, a finer k-mesh than the energies' moved an energy of adsorption by up to 0.01 eV (0.8%), a wider cell (where the site was the same) by 0.007 eV (0.4%), and more held layers by 0.01 eV (0.6%), where the percentages are of those energies' mean size. r²SCAN+rVV10 makes the clean slab a stronger magnet than rev-vdW-DF2 does (0.81 μB an atom against 0.65), and can stand apart on it: counted from CH₄ and H₂, it puts a C atom 0.48 eV higher, against at most 0.13 on the pure metals without spin.", "method": "Plane-wave PAW DFT in our DFT code. rev-vdW-DF2 made the structures and vibrations, from starts that learned potentials proposed, and r²SCAN+rVV10, optB88-vdW and RPBE are single points on those structures. optB88-vdW is close kin to rev-vdW-DF2, so their agreement shows little, and RPBE has no dispersion, so it binds large fragments too weakly. A star marks what is adsorbed. Each fragment is alone in its cell on a clean face, where a film that grows is crowded and rough. Energies are electronic, with no zero-point energy unless they say so. The slab is Ni64, with its lowest 32 atoms held, in a cell of 0.85 nm² by 27.5 Å, with a dipole correction. Its k-mesh is 2×2 shifted for structures and 3×3 shifted for energies, which are extrapolated from a Gaussian smearing of 0.2 eV. Each energy had a search for lower electronic states. rev-vdW-DF2's also tested for a magnet, and the other methods have spin only where it found one. Wavenumbers are with the slab held still, so by the reduced mass the stretch of a bond to one of its atoms is too low, by up to about half where that atom is much the lighter. Reactants and products are each at their lowest found, and apart, from runs that aren't among those timed here. For a metal complex that any cycle doses, a whole silane, H2, O2, O3 and N2O, that is only among the forms in which it lands from the gas. Atoms count as bonded within 1.22 times the sum of their covalent radii plus 0.1 Å, and hollows of different stacking aren't told apart.", "search": "The learned potential PET-MAD began 36 scans and 80 guesses with the bonds half made, and refined the lowest, which it also tried at 24 other places. Another learned potential climbed from 32 copies of the lowest tops. DFT tried 2 of the lowest paths, and a lower one may exist. Moves between sites and conformers are taken to be faster than the step. One calculator jumped between all these structures, which is the likely cause of any warning on its trajectory's energy.", "known_errors": ["Against 15 barriers of small molecules on Ru, Rh, Ir and NiAl, derived from measurements (three are those of functionals that match molecular beams, one of them RPBE), the mean absolute error was 0.41 eV (46% of the mean size) in rev-vdW-DF2, 0.50 (55%) in r²SCAN+rVV10, 0.35 (39%) in optB88-vdW and 0.16 (18%) in RPBE. On average rev-vdW-DF2 put the 7 from the gas 0.56 eV (77%) too low, the 5 splittings on the surface 0.29 eV (31%) too low and the 3 recombinations 0.28 eV (22%) too high. In rev-vdW-DF2, 29 differences between them of over 0.2 eV (0.87 on average) were 58% off, and 86% had the right sign. So rev-vdW-DF2 missed our pass mark (0.2 eV and 25%, with differences under 50% off and 85% right in sign). RPBE met it. Trends between faces are barely tested. No measured case had a halogen, a precursor or a large ligand, or was on Mo or a silicide.", "In all 26 whole reactions that were checked against tabulated enthalpies (of metal halides, carbonyls and RuO₄), all four methods put the way from the gaseous precursor to the film too far uphill, by a mean 1.6 to 1.9 eV a molecule (47% to 57% of the mean size). Their spread doesn't show this error, and how it's shared among the steps is unknown.", "A random 162 steps were searched again on PET-MAD alone, about three times as hard and from another seed. In rev-vdW-DF2 its top was over 0.1 eV lower (about 14% of a typical barrier) in 24, and that much higher in 11. Only 10 of the lower ones were converged saddles that lead to the products, and those were at most 0.5 eV lower.", "As a test of the program alone, VASP made r²SCAN+rVV10 single points on the same structures for 1099 steps of smaller fragments without spin. Its barriers differed from our DFT code's by a mean 0.004 eV (0.6% of their mean size), and by at most 0.03."], "outcome": "The top is a saddle that was converged on DFT's forces, with a negative curvature along its mode. DFT relaxations from its two sides gave the structures before and after it. Those could stop at 0.05 eV/Å, so either may be a shelf and no true minimum.", "top_above_the_reactants_eV": {"rev-vdW-DF2": 1.06, "r²SCAN+rVV10": 1.17, "optB88-vdW": 1.08, "RPBE": 1.04, "range": "0.13 eV, 12% of their mean size (0.11 eV without RPBE)"}, "reaction_energy_eV": {"rev-vdW-DF2": 0.96, "r²SCAN+rVV10": 1.06, "optB88-vdW": 0.94, "RPBE": 0.9, "range": "0.16 eV, 17% of their mean size (0.12 eV without RPBE)", "signs": "agree"}, "rates": {"about": "By transition-state theory, at kT/h over the highest in free energy of the top and the two sides, with no tunnelling, diffusion or count of equivalent paths. Where two fragments meet, a constant is per site, and is to be multiplied by both coverages. The adsorbate's atoms vibrate harmonically on a rigid slab, with imaginary modes and those under 50 cm⁻¹ raised to that, which understates the entropy of what is loosely bound.", "°C": [200, 300, 400], "forward": {"rev-vdW-DF2_zero_point_change_to_the_top_eV": -0.1, "rev-vdW-DF2_prefactor_over_the_top_at_300_°C_per_s": "4.1e+13", "log10_rate_constant_per_s": {"rev-vdW-DF2": [3.2, 5.1, 6.5], "r²SCAN+rVV10": [2.1, 4.2, 5.7], "optB88-vdW": [3.1, 5.0, 6.4], "RPBE": [3.4, 5.3, 6.6], "range": [1.3, 1.1, 0.9], "range_without_RPBE": [1.1, 0.9, 0.8]}}, "backward": {"rev-vdW-DF2_zero_point_change_to_the_top_eV": -0.09, "rev-vdW-DF2_prefactor_over_the_top_at_300_°C_per_s": "3.3e+12", "log10_rate_constant_per_s": {"rev-vdW-DF2": [12.4, 12.5, 12.5], "r²SCAN+rVV10": [12.4, 12.4, 12.5], "optB88-vdW": [12.0, 12.1, 12.2], "RPBE": [12.0, 12.1, 12.2], "range": [0.4, 0.4, 0.3], "range_without_RPBE": [0.4, 0.4, 0.3]}}}, "in_rev-vdW-DF2": {"apart": {"NiHCl*": "Ni to 3 Ni; Cl to 1 Ni; H to 1 Ni", "H*": "H to 3 Ni", "NiCl*": "Ni to 3 Ni; Cl to 1 Ni", "H2*": "H to 1 Ni (×2)"}, "along_the_path": {"before": {"eV_against_the_top_on_the_structures_mesh": -0.95, "parting_Ni1–H3_Å": 1.64, "forming_H3–H4_Å": 2.58, "bonded": "Ni to 3 Ni; Cl to 1 Ni; H to 1 Ni; H to 3 Ni"}, "top": {"eV_against_the_top_on_the_structures_mesh": 0.0, "parting_Ni1–H3_Å": 2.23, "forming_H3–H4_Å": 1.08, "bonded": "Ni to 3 Ni; Cl to 1 Ni; H to 1 Ni (×2)"}, "after": {"eV_against_the_top_on_the_structures_mesh": -0.05, "parting_Ni1–H3_Å": 2.81, "forming_H3–H4_Å": 0.88, "bonded": "Ni to 3 Ni; Cl to 1 Ni; H to 1 Ni (×2)"}}, "at_the_top": {"bonds_to_the_slab_Å": {"Ni1–Ni(s)": [2.27, 2.28, 2.46], "Cl2–Ni(s)": [2.31], "H3–Ni(s)": [1.58], "H4–Ni(s)": [1.52]}, "own_bonds_Å": {"Ni1–Cl2": 2.16}, "bader_charge_e": -0.3, "bader_charges_e": {"Ni1": 0.27, "Cl2": -0.47, "H3": -0.04, "H4": -0.06}, "work_function_eV": {"clean": 5.33, "with_it": 5.17}, "d_band_centre_of_the_bonded_atoms_when_clean_eV": -1.46, "moment_of_the_cell_μB": {"clean": 41.45, "with_it": 41.58}, "largest_move_of_a_slab_atom_Å": 0.17, "wavenumbers_cm-1": "657i 53 68 113 162 205 229 297 347 405 1446 1841", "structure_Å": "Ni1 0.00 0.00 1.78; Cl2 1.80 -0.99 2.44; H3 -2.13 -0.55 1.39; H4 -2.95 -1.22 1.61; Ni(s) -1.52 0.91 0.08; Ni(s) -0.31 -1.29 -0.06; Ni(s) 0.96 0.97 -0.05; Ni(s) 2.17 -1.23 0.17; Ni(s) -2.77 -1.23 0.11"}}, "run_times": ["a search for a fragment's poses with the learned potential PET-MAD (67 atoms): 115 s on 16 vCPUs (AMD EPYC).", "a search for a step's saddles with the learned potential PET-MAD (68 atoms): 4,491 s on 16 vCPUs (Intel Xeon).", "rev-vdW-DF2 search for a saddle and its ends in our DFT code, with the learned potential PET-MAD choosing the steps, 2 runs (68 atoms): 619 to 1,165 s each on 16 vCPUs (AMD EPYC).", "rev-vdW-DF2 relaxation of a slab in our DFT code (64 atoms): 78 s on 16 vCPUs (AMD EPYC).", "rev-vdW-DF2 single point on a slab in our DFT code, with a search for lower electronic states, 3 runs (64 to 68 atoms): 213 to 412 s each on 16 vCPUs (Intel Xeon).", "r²SCAN+rVV10 single point on a slab in our DFT code, with a search for lower electronic states, 2 runs (64 to 68 atoms): 651 to 792 s each on 16 vCPUs (AMD EPYC, Intel Xeon).", "optB88-vdW single point on a slab in our DFT code, with a search for lower electronic states, 2 runs (64 to 68 atoms): 189 to 243 s each on 16 vCPUs (AMD EPYC).", "RPBE single point on a slab in our DFT code, with a search for lower electronic states, 2 runs (64 to 68 atoms): 162 to 417 s each on 16 vCPUs (AMD EPYC, Intel Xeon).", "searches for saddles and their ends with a learned potential, and not DFT (68 atoms): 14 s on one shared H100.", "rev-vdW-DF2 force constants of an adsorbate by finite differences in our DFT code (68 atoms): 578 s on 16 vCPUs (AMD EPYC)."]}